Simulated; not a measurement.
{"formula": "Hf(HPO4)2·H2O", "space_group": "P2_1/c", "property": "point defect", "of": {"defect": "interstitial H"}, "method": {"name": "r²SCAN+rVV10 supercell at one k-point, searched from several starting structures in PBEsol, corrected for its size, and set against HSE06's band edges", "program": "VASP 6.6.1, with our DFT code for the band edges and the permittivity, and pydefect 0.10.1 for the correction"}, "notes": ["At a charge of −1 this H may instead take a proton from one of the host's O–H bonds and form H₂, as it did in several other hosts in our runs in r²SCAN. The search can miss that form, and it may well be the lower one here. The energy at −1 would then be too high, and so would the level at which that charge sets in, perhaps by about 5% of the band gap.", "Charges from +1 to −1 were calculated, in a supercell of 128 atoms whose images lie 10.2 Å apart. There, at one mean-value k-point, away from Γ, VASP relaxed eleven defect structures with PBEsol, and then, with r²SCAN+rVV10, the best at each charge that the defect held. A relaxation stops, often at its first step in the second functional, once it is predicted to gain under 4 meV more in the first or 8 meV in the second, and that gain is counted. One that runs out of steps may have up to 50 meV left. The size correction (after Kumagai and Oba) uses a static permittivity of 5.3 to 7.5 by axis.", "Only its likeliest places were calculated, so a lower one may have been missed. Only the nearest neighbours are listed, so longer bonds may be left out.", "The remaining notes are on the crystal's structure and ground state.", "The gap in r²SCAN+rVV10 is typically 20 to 30% too narrow, by our tests."], "caution": "Some of these results are doubtful; see the notes after them.", "structure": {"cell": {"a": 8.872, "b": 5.125, "c": 16.065, "beta": 111.76}, "sites": [["Hf", "4e", 0.2412, 0.2498, 0.4892], ["H", "4e", 0.16, 0.1012, 0.2437], ["H", "4e", 0.2073, 0.6189, 0.2508], ["H", "4e", 0.3251, 0.77, 0.3305], ["H", "4e", 0.4286, 0.7416, 0.7302], ["P", "4e", -0.0057, 0.7502, 0.3845], ["P", "4e", 0.4779, 0.757, 0.6074], ["O", "4e", 0.0476, 0.0296, 0.9112], ["O", "4e", 0.0933, 0.2416, 0.7207], ["O", "4e", 0.1243, 0.1554, 0.5737], ["O", "4e", 0.138, 0.5642, 0.9068], ["O", "4e", 0.2719, 0.722, 0.7658], ["O", "4e", 0.3336, 0.5785, 0.5622], ["O", "4e", 0.3704, 0.1668, 0.908], ["O", "4e", 0.437, 0.0377, 0.5737], ["O", "4e", 0.4769, 0.2459, 0.7893]], "relaxed_in": "r²SCAN+rVV10", "starting_structure": "a calculated one from the Materials Project"}, "values": {"stable_charges": null, "transition_levels": null, "formation_energy_with_fermi_level_at_valence_band_top_eV": null, "formation_energy_with_fermi_level_in_mid_gap_eV": null}, "ground_state": {"method": "r²SCAN+rVV10", "program": "our DFT code", "energy_above_hull_meV_per_atom": 0, "magnetic_order": "none"}, "notes_on_the_results": {"notes": ["The band edges are HSE06's, by our DFT code, 7.7 eV apart. Aligned by the mean electrostatic potential, HSE06's valence-band top lies 0.85 eV below r²SCAN+rVV10's, and its conduction-band bottom 0.52 eV above r²SCAN+rVV10's, whose gap is 6.31 eV with the supercell's settings. These values leave out spin–orbit coupling, which narrows the ground state's gap by 0.05 eV. Unless it is said below, a deep level stays put while those edges move, so its depth changes by that edge's shift.", "The defect's levels aren't settled, since at a charge of 0 and −1 a run didn't finish or didn't settle.", "The study goes on without counting those runs of the defect, so none of the numbers below is settled. As the Fermi level rises through the gap, the defect's charge goes from +1 to −1. (+1/−1) lies 4.91 eV above the valence-band top and 2.76 eV below the conduction-band bottom. It takes more than one electron at once (negative U), and there the charge 0 lies 1.25 eV higher. A missing state could only deepen the donor level.", "At a charge of +1, it has 1 O at 1.02 Å, and 2 H atoms have moved 1.0 to 1.2 Å off their sites. At a charge of −1, it has 1 P at 1.42 Å, and 3 H atoms have moved 0.8 to 1.0 Å off their sites.", "Formation energy, not settled: 1.20 eV with the Fermi level in mid-gap (−2.64 eV at the valence-band top and −0.48 eV at the conduction-band bottom), under the conditions of growth that favour the defect most, with a chemical potential, counted from the element at 0 K, of −0.71 eV for H, in equilibrium with H₂ gas at 1000 K and 1 bar. Under the conditions that favour it least, it costs 0.39 eV more. Where the energy is below zero, the defect would form until it had moved the Fermi level. From H₂ gas at 1000 K and 1 bar, whatever else that would form, H⁺ costs −2.64 eV with the Fermi level at the valence-band top.", "At a charge of 0 and −1 at least one starting structure didn't settle, or rearranged the whole cell, and is left out."], "on_the_method": {"known_error": "This sort of defect wasn't checked systematically, but donors' levels deeper than 0.1 eV were 0.4 eV from measured ones on average, and anion vacancies' 0.6 eV; formation energies were 0.5 eV off for Schottky and Frenkel pairs, nearly all in halides, and a like calculation of neutral oxygen vacancies was 0.8 eV off."}}, "run_times": {"this_property": ["Our DFT code, r²SCAN single point, 2 runs (64 atoms): 12 s (18 k-points) and 21 s (60 k-points) on 16 vCPUs (AMD EPYC).", "Our DFT code, r²SCAN single point with band energies, 3 runs (64 atoms): from 10 s (30 k-points, bands at 4 k-points) to 25 s (18 k-points, bands at 21 k-points) on 16 vCPUs (AMD EPYC), summing to 55 s.", "Our DFT code, HSE06 single point with band energies (64 atoms, 8 k-points, bands at 1 k-point): 4.8 min on 16 vCPUs (AMD EPYC).", "Our DFT code, r²SCAN DFPT Γ-point phonons, permittivity and Born charges with their ground state (64 atoms, 18 k-points): 85 min on 16 vCPUs (AMD EPYC).", "pydefect, finite-size charge corrections, 10 runs: 2 to 3 s each on 4 vCPUs, summing to 22 s.", "Its runs, timed or not, include those on the perfect crystal, and any on an element, but not those behind its hull of competing phases."]}}